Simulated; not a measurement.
{"formula": "Tl2Ra2Cu2HgO8", "space_group": "I4mm", "property": "relaxed structure and formation energy", "method": {"name": "r²SCAN+U (U = 3 eV on Cu)", "program": "our DFT code", "known_error": "On oxides, oxysalts and halides of mono- and divalent Cu in our tests, each left out of the fit of its elements' energies, it missed measured formation enthalpies by 0.02 eV per atom on average."}, "notes": ["One compound that might be among its lowest competing phases, Ra₈Cu₄Hg₄O₁₇ (structure by analogy, space group C2/m, with 33 atoms in its primitive cell), went uncalculated, so the energy above the hull may be too low.", "A learned potential took the relaxation's first steps, and DFT finished it. No distortion of lower symmetry was looked for, except any that an order of spins or orbitals brings, so the crystal may be unstable against one.", "The values with spin–orbit coupling rest on a further run, with no atom moved and the spins started along c. All the others leave it out. In our tests on six compounds, our DFT code and VASP differed by 0.01 eV per atom on average in the coupling's effect on the formation energy.", "The hull is built from a list of measured and predicted phases of these elements, in the same method. Most of those were relaxed by a learned potential and then loosely by DFT, which in a few left the potential's cell as it was.", "The energies of the metals with a U, and of O₂, F₂ and Cl₂, each have a shift that is fitted to measured formation enthalpies.", "A label such as Tl1 counts that element's sites, in the structure's order.", "Our list of phases has no other structure of this formula, so none was compared.", "Nearly all the compounds of Ra from which the hull is built are copies of like elements' compounds, so a missing competing phase is likelier than usual.", "Radium has no stable isotope, so this crystal is radioactive.", "Its gap is called direct or indirect in the zone of the magnetic cell, which is twice as large as the crystal's primitive cell and folds its bands.", "In our tests on ten oxides and oxychlorides of divalent Cu, the gap in r²SCAN with a U missed measured ones by 0.4 eV on average, and was from 1.0 too narrow to 0.4 too wide.", "r²SCAN+U can choose the wrong magnetic order, or give one to a crystal that really has none.", "Where Cu is beyond divalent, the gap and the moments can be false: r²SCAN with a U gave both to LaCuO₃, whose films are paramagnetic metals (Wang et al., arXiv:2504.07369, 2025)."], "caution": "Some of these results are doubtful; see the notes after them.", "structure": {"cell": {"a": 3.908, "c": 29.677}, "sites": [["Tl", "2a", 0, 0, 0], ["Tl", "2a", 0, 0, 0.2831], ["Ra", "2a", 0, 0, 0.1262], ["Ra", "2a", 0, 0, 0.8738], ["Cu", "2a", 0, 0, 0.4468], ["Cu", "2a", 0, 0, 0.5543], ["Hg", "2a", 0, 0, 0.7102], ["O", "2a", 0, 0, 0.2163], ["O", "2a", 0, 0, 0.3518], ["O", "2a", 0, 0, 0.6404], ["O", "2a", 0, 0, 0.7808], ["O", "4b", 0, 0.5, 0.0471], ["O", "4b", 0, 0.5, 0.4496]], "relaxed_in": "r²SCAN+U (U = 3 eV on Cu)", "before_relaxation": {"source": "a guess, made by putting other elements into another crystal's structure, with its cell estimated from like compounds, by learned potentials and a fit to DFT's volumes", "space_group": "I4mm", "cell": {"a": 3.91, "c": 29.629}, "sites": [["Tl", "2a", 0, 0, 0], ["Tl", "2a", 0, 0, 0.2846], ["Ra", "2a", 0, 0, 0.1269], ["Ra", "2a", 0, 0, 0.8763], ["Cu", "2a", 0, 0, 0.4478], ["Cu", "2a", 0, 0, 0.5512], ["Hg", "2a", 0, 0, 0.7129], ["O", "2a", 0, 0, 0.2168], ["O", "2a", 0, 0, 0.3542], ["O", "2a", 0, 0, 0.6427], ["O", "2a", 0, 0, 0.7842], ["O", "4b", 0, 0.5, 0.0477], ["O", "4b", 0, 0.5, 0.4481]]}}, "values": {"formation_energy_eV_per_atom": -1.321, "energy_above_hull_meV_per_atom": 42, "band_gap_eV": 0.43, "gap_is_direct": true, "least_direct_gap_eV": 0.43, "density_g_per_cm3": 9.65, "volume_Å3_per_atom": 15.11, "magnetic_order": "antiferromagnetic", "kind_of_order_is_decided_in_this_method": true, "net_moment_μB_per_formula_unit": 0.0, "formation_energy_with_spin_orbit_eV_per_atom": -1.31, "band_gap_with_spin_orbit_eV": 0.38, "dimensions_of_bonding": 3, "is_polar": true, "nearest_neighbours_Å": {"Cu–O": 1.96, "Tl–O": 1.98, "Hg–O": 2.07, "Ra–O": 2.67}, "neighbours": {"Tl1": "8 O (4 at 2.40 and 4 at 2.46 Å) [TlO₈ cube]", "Tl2": "6 O (1 at 1.98, 1 at 2.04 and 4 at 2.76 Å, the nearest two 180° apart)", "Ra1 and Ra2": "9 O at 2.67 to 3.06 Å", "Cu1": "5 O (4 at 1.96 and 1 at 2.82 Å) [CuO₄ square]", "Cu2": "5 O (4 at 1.97 and 1 at 2.55 Å)", "Hg": "6 O (1 at 2.07, 1 at 2.10 and 4 at 2.77 Å, the nearest two 180° apart)", "O1": "1 Tl at 1.98 Å, 1 Ra at 2.67 Å and 4 Hg at 2.77 Å", "O2": "1 Tl at 2.04 Å, 1 Cu at 2.82 Å and 4 Ra at 2.84 Å", "O3": "1 Hg at 2.07 Å, 1 Cu at 2.55 Å and 4 Ra at 2.80 Å", "O4": "1 Hg at 2.10 Å, 1 Ra at 2.76 Å and 4 Tl at 2.76 Å", "O5 and O6": "2 Cu at 1.96 to 1.97 Å (167 to 175° apart), 2 Tl at 2.40 to 2.46 Å and 2 Ra at 2.98 to 3.06 Å"}, "shortest_distances_of_other_pairs_Å": {"Tl–Cu": 3.18, "Cu–Cu": 3.19, "Ra–Cu": 3.49, "Tl–Hg": 3.51, "Ra–Hg": 3.72, "Tl–Ra": 3.75, "Tl–Tl": 3.91, "Ra–Ra": 3.91, "Hg–Hg": 3.91}, "lowest_mixture_of_other_formulas": [{"formula": "Tl2Ra2O5", "space_group": "Pnma", "share_of_atoms": 0.3, "formation_energy_eV_per_atom": -1.778, "structure_is_by_analogy": true}, {"formula": "CuO", "space_group": "C2/c", "share_of_atoms": 0.267, "formation_energy_eV_per_atom": -0.813, "structure_is_from": "the Materials Project"}, {"formula": "RaHgO2", "space_group": "R-3m", "share_of_atoms": 0.267, "formation_energy_eV_per_atom": -1.754, "structure_is_by_analogy": true}, {"formula": "Tl2O3", "space_group": "Ia-3", "share_of_atoms": 0.167, "formation_energy_eV_per_atom": -0.872, "structure_is_from": "the Materials Project"}], "energy_above_that_mixture_meV_per_atom": 42}, "notes_on_the_results": {"notes": ["Through its 8 O, Tl1 shares faces with 2 Ra, edges with 4 Tl and 8 Cu, and corners with 8 Ra. Through its 6 O, Tl2 shares edges with 4 Tl, 4 Ra and 4 Hg, and corners with 4 Tl (Tl–O–Tl 177°), 1 Ra and 1 Cu. Through its 9 O, Ra1 shares faces with 1 Tl, 4 Ra and 4 Cu, edges with 4 Hg, and corners with 5 Tl and 4 Ra. Through its 9 O, Ra2 shares faces with 1 Tl, 4 Ra and 4 Cu, edges with 4 Tl, and corners with 4 Tl, 4 Ra and 1 Hg. Through its 5 O, Cu1 shares faces with 4 Ra, edges with 4 Tl, and corners with 1 Tl and 4 Cu (Cu–O–Cu 175°). Through its 5 O, Cu2 shares faces with 4 Ra, edges with 4 Tl, and corners with 4 Cu (Cu–O–Cu 167°) and 1 Hg. Through its 6 O, Hg shares edges with 4 Tl, 4 Ra and 4 Hg, and corners with 1 Ra, 1 Cu and 4 Hg (Hg–O–Hg 173°).", "The formation energy is relative to hcp Tl, bcc Ra, Cu's fitted energy, solid Hg and O₂'s fitted energy.", "The relaxed crystal is itself among the listed phases, one built by analogy with a form of Tl₂Ba₂Cu₂HgO₈.", "Occupations of the d shells' natural orbitals, out of 1 for each spin, with U = 3 eV on Cu: Cu1, majority 1.00 × 2, 0.99, 0.98, 0.97 and minority 1.00 × 3, 0.97, 0.43; Cu2, majority 1.00 × 2, 0.99, 0.98, 0.97 and minority 1.00 × 2, 0.99, 0.98, 0.42.", "The electrons with a U may settle in several states, and this is the lowest that a search found in this cell.", "Spin–orbit coupling changes the gap by at most a third, and on average narrows the direct gaps by under a third of the least one, so the bands are taken not to be inverted by it. Its band edges weren't searched for again with spin–orbit coupling, so its gap with that may be too wide."]}, "run_times": {"relaxation_and_ground_state": ["The learned potential PET-MAD, first guess at the structure, which DFT may not use (15 atoms): 18 s on 4 vCPUs (AMD EPYC).", "Our DFT code, r²SCAN+U single point, 10 runs: from 41 s (15 atoms, 144 k-points, light settings) to 10 min (15 atoms, 144 k-points, spin-polarised, light settings) on 4 vCPUs (Intel Xeon), summing to 33 min.", "Our DFT code, r²SCAN+U single point, 10 runs (spin-polarised): from 88 s (15 atoms, 400 k-points) to 8.6 min (30 atoms, 72 k-points, light settings) on 16 vCPUs (Intel Xeon), summing to 31 min.", "Our DFT code, r²SCAN+U single point (60 atoms, 50 k-points, spin-polarised, light settings): 19 min on 32 vCPUs (Intel Xeon).", "Our DFT code, r²SCAN+U search for the lowest filling of the orbitals, 3 runs (spin-polarised, light settings): from 18 s (15 atoms, 25 k-points) to 87 s (30 atoms, 9 k-points) on 4 vCPUs (Intel Xeon), summing to 2.5 min.", "Our DFT code, r²SCAN+U relaxation, with its SCF unconverged (15 atoms, 200 k-points, spin-polarised, 4 steps): 4.8 min on 16 vCPUs (Intel Xeon).", "Our DFT code, r²SCAN+U relaxation, 3 runs (spin-polarised): from 5.5 min (15 atoms, 200 k-points, 10 steps) to 23 min (15 atoms, 200 k-points, 12 steps) on 16 vCPUs (Intel Xeon), summing to 36 min.", "Our DFT code, r²SCAN+U single point, with its SCF unconverged (60 atoms, 50 k-points, spin-polarised, light settings): 37 min on 16 vCPUs (Intel Xeon).", "Our DFT code, r²SCAN+U single point with band energies, 3 runs (30 atoms, spin-polarised): from 2.0 min (100 k-points, bands at 7 k-points) to 5.7 min (100 k-points, bands at 60 k-points) on 16 vCPUs (Intel Xeon), summing to 10 min.", "Our DFT code, r²SCAN+U+SOC single point with band energies (30 atoms, 30 k-points, bands at 9 k-points): 15 min on 16 vCPUs (Intel Xeon).", "Together these used 48 vCPU-hours."]}}